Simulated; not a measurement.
{"formula": "K2SiP2", "space_group": "Ibam", "property": "orbital make-up of the electronic states", "method": {"name": "r²SCAN+rVV10, with Löwdin's projections of the states", "program": "our DFT code", "known_error": "In our tests on 61 crystals, our DFT code and VASP agreed within 0.05 eV on a centre and 1 point on a share nine times in ten, but another choice of orbitals often changes a share by 10 to 60% of itself, and typically moves a centre by 0.1 eV, or by 0.3 for an early metal's d and 0.7 for a metal's p."}, "notes": ["Our DFT code projects the states on free atoms' orbitals, made orthogonal by Löwdin's method, and our own script averages over energy, so counts and shares are approximate.", "A shell's centre is the mean energy of the middle 80% of its filled states, over all its element's atoms, and its marks are the means around their 10% and 90% points. Its count includes its share of the bonds, so a formally empty shell has one too.", "Energies are from the valence-band top, and states are counted down to −17 eV. A shell may have gaps between its marks, so its centre is a mean and needn't be a level. Weight in a distant band can pull a mark far out, and the centre too.", "The shares of the highest filled and the lowest empty state are means over any states that are degenerate with them. Those within 0.3 eV can differ, since a flatter band nearby can outweigh that state.", "The remaining notes are on the crystal's structure and ground state.", "The gap in r²SCAN+rVV10 is typically 20 to 30% too narrow, by our tests."], "caution": "Some of these results are doubtful; see the notes after them.", "values": {"filled_shells": {"K 3p": {"electrons_per_atom": 6.0, "centre_eV": -14.61, "lower_mark_eV": -14.8, "upper_mark_eV": -14.5}, "Si 3p": {"electrons_per_atom": 2.5, "centre_eV": null, "lower_mark_eV": null, "upper_mark_eV": -2.0}, "P 3p": {"electrons_per_atom": 4.2, "centre_eV": -2.26, "lower_mark_eV": -5.5, "upper_mark_eV": -0.6}}, "shares_within_0.3_eV_of_the_valence_band_top_percent": {"P 3p": 96, "the rest": 4}, "shares_within_0.3_eV_of_the_conduction_band_bottom_percent": {"P 3p": 26, "Si 3p": 9, "the rest": 64}, "shares_of_the_highest_filled_state_percent": {"P 3p": 98, "the rest": 2}, "shares_of_the_lowest_empty_state_percent": {"P 3p": 22, "Si 3p": 10, "the rest": 68}}, "structure": {"cell": {"a": 6.805, "b": 12.898, "c": 6.071}, "sites": [["K", "8j", 0.1603, 0.3536, 0], ["Si", "4a", 0, 0, 0.25], ["P", "8j", 0.1666, 0.0968, 0]], "relaxed_in": "r²SCAN+rVV10", "starting_structure": "a calculated one from the Materials Project"}, "ground_state": {"method": "r²SCAN+rVV10", "program": "our DFT code", "energy_above_hull_meV_per_atom": 0, "magnetic_order": "none"}, "notes_on_the_results": {"notes": ["Part of Si 3p lies far down, among the s bands, which pull its lower mark down to −11.0 eV, and can pull its centre too, which comes out at −5.47 eV, so neither is given as a value.", "The highest energy at which K 3p holds most of the states is −14.48 eV, and the next band begins 1.45 eV above that.", "The rest of the states lies in shells that aren't named, such as most elements' outer s, or in no orbital, as between the atoms. At the conduction-band bottom it is so large that the named shells are a poor description. Most metals' empty p shells aren't projected on, so their neighbours' counts and shares take in part of that weight."]}, "run_times": {"this_property": ["Our DFT code, r²SCAN+rVV10 single point with density of states (10 atoms, 5×5×5 k-mesh, 10×10×10 k-mesh for the density of states): 15 s on 16 vCPUs (AMD EPYC)."]}}